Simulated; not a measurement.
{"property": "adsorption energy", "adsorbate": "GaEt3", "adsorbate_name": "triethylgallium", "adsorbate_formula": "C6H15Ga", "surface": "a free monolayer of h-BN", "series": ["Adsorption of GaEt3 on layered materials, changing the material"], "definition": "The energy of the slab with one adsorbate, less those of the relaxed clean slab and the free adsorbate, so that a negative one means binding. It has no zero-point, thermal or spin–orbit term.", "method": "Plane-wave PAW DFT, with a dipole correction and Gaussian smearing of 0.01 eV, extrapolated to none. r²SCAN+rVV10 relaxed the slabs at a cutoff of 570 eV with the Γ point. rev-vdW-DF2, RPBE-D3, HSE06-D3 and ωB97M-V are self-consistent single points on those structures, at 510 eV (570 for ωB97M-V). D3 is the dftd3 library's, with zero damping for RPBE and Becke–Johnson damping for HSE06. The free adsorbate is in a box, at Γ, relaxed from a conformer that the learned potential OrbMol chose. The DFT code's cutoffs are the middle of a smooth edge, and its single points have its search for lower electronic states. The slab's runs have no spin, and that with the adsorbate was tested for a magnetic state.", "slab": "The sheet has the bulk crystal's lattice, and one atom is held so that it can't drift. Its cell has 25 B and 25 N, and one adsorbate on one side, which is 0.74 per nm².", "search": "The learned potential PET-MAD with D3 and another learned potential proposed poses from 240 starts and 48 further moves. DFT took a few steps in 10 trials, and went on to relax 4. The search was for the whole molecule, and didn't look for its reactions, whose products may lie much lower. Starts were put in contact, so a barrier may lie between the gas and a structure here.", "known_errors": "Against 9 measured energies of hydrocarbons, N₂ and CO on graphite or graphene, r²SCAN+rVV10 passed our check. It missed them by 0.01 eV on average (3% of their mean), and changes between like cases by 0.02 eV (7%). The other methods' errors in the energies were 6% in rev-vdW-DF2 and 6% in RPBE-D3. None of those adsorbates had Ga, so this case counts as unchecked. In 76 adsorptions of molecules on silicon and, less often, its oxide and nitride, mostly weak ones, the mean differences from our values corrected to CCSD(T) were 8% (0.05 eV) for r²SCAN+rVV10, 10% for rev-vdW-DF2, 12% for ωB97M-V, 15% for RPBE-D3 and 17% for HSE06-D3. In 70 random cases, two searches that were at least as thorough as this one differed by over 0.05 eV in five (by up to 1.2 eV, or about 50%), and in a sixth only one of them found a minimum with the molecule whole. So a lower structure is missed in a few per cent or more. In 25 cases, 1.3 to 2 times the area moved the energy by 0.02 eV on average (1%), and 0.19 at most. In 27 cases on nine crystalline faces, a slab half as thick again moved it by 0.01 eV on average (1%) and 0.08 at most, but on rutile TiO₂(110) the thickness moved it by up to 0.3 eV (12%).", "adsorption_energy_eV": {"r²SCAN+rVV10": -0.68, "rev-vdW-DF2": -0.64, "RPBE-D3": -0.65, "HSE06-D3": -0.72, "ωB97M-V": -0.8}, "agreement": "The 5 functionals agree on the sign. They span 0.16 eV, or 24% of r²SCAN+rVV10's value.", "log10_of_the_desorption_rate_per_s": {"about": "Only an estimate, which takes the binding energy for the barrier. Its prefactor of 1e16 per second is assumed, and could be off by two or three powers of ten. Each 0.1 eV of error in the energy is about another, and r²SCAN+rVV10 mostly binds too strongly, so the true rate is probably higher, and may lie outside the range. A reaction may come first.", "150 °C": {"r²SCAN+rVV10": 8, "range_over_the_functionals": [6, 8]}, "300 °C": {"r²SCAN+rVV10": 10, "range_over_the_functionals": [9, 10]}}, "in_r²SCAN+rVV10": {"geometry": {"about": "A bond here is a distance within 0.4 Å of the sum of two covalent radii, or 0.3 Å with H.", "binding": "No atom of it is within bonding distance of the surface, and it has no ordinary hydrogen bond.", "pair_that_comes_nearest_to_a_bond_ang": {"adsorbate Ga to surface N": 3.21}, "height_of_its_lowest_Ga_over_the_outermost_B_and_N_ang": 3.31, "largest_move_in_the_slab_but_for_H_ang": {"N": 0.09}, "shortest_distance_to_its_periodic_images_ang": 6.18}, "parts_of_the_energy_eV": {"straining_the_slab": 0.02, "straining_the_adsorbate": 0.02, "between_its_periodic_images_without_the_slab": 0.0, "joining_the_two_in_those_shapes": -0.72}, "rVV10's_term_within_the_whole_eV": -0.44, "bader_charges_e": {"net_on_the_adsorbate's_atoms": -0.02}, "dipole_of_the_free_adsorbate_debye": 0.01, "shift_of_the_vacuum_level_on_adsorption_eV": 0.06, "structure": {"about": "In Å, from the slab's nearest atom, with z along the outward normal.", "cell_ang": [[12.503, 0.0, 0.0], [-6.251, 10.828, 0.0], [0.0, 0.0, 21.0]], "adsorbate": ["Ga 0.00 -2.85 3.31", "C 2.86 -2.09 3.42", "C 1.92 -3.30 3.42", "H 3.91 -2.38 3.42", "H 2.70 -1.45 2.55", "H 2.69 -1.46 4.30", "H 2.05 -3.89 4.33", "H 2.17 -3.99 2.61", "C -2.09 -0.75 3.42", "C -0.58 -0.97 3.41", "H -2.55 -1.20 4.31", "H -2.36 0.31 3.41", "H -2.57 -1.21 2.55", "H -0.11 -0.41 2.59", "H -0.13 -0.55 4.32", "C -0.77 -5.71 3.44", "C -1.35 -4.30 3.42", "H -0.13 -5.90 2.57", "H -0.16 -5.88 4.32", "H -1.55 -6.48 3.43", "H -1.93 -4.11 4.33", "H -2.07 -4.17 2.60"], "nearest_atoms_of_the_slab": ["B 0.00 0.00 0.00", "B -2.50 -4.33 0.01", "B 2.50 -4.33 0.01", "B -2.50 0.00 -0.01", "N 2.50 -2.89 0.00", "N -1.25 -5.05 0.00", "N -1.25 -0.72 -0.01", "B 3.75 -2.17 -0.01", "B -1.25 -6.50 0.00", "N -3.75 -0.72 -0.02", "N 3.75 -0.72 -0.02", "N 0.00 -7.22 0.00", "N -2.50 -2.89 0.01", "N 1.25 -0.72 0.01", "N 1.25 -5.05 0.02", "B 2.50 0.00 -0.01", "B -3.75 -2.17 0.00", "B 1.25 -6.50 0.01", "B 0.00 -4.34 0.05", "B 1.25 -2.17 0.03", "B -1.25 -2.16 0.03", "N 0.00 1.44 0.00", "N 0.00 -2.89 0.10", "N -3.75 -5.05 0.01", "N 3.75 -5.05 0.01", "N -2.50 1.44 -0.01", "N 5.00 -2.89 0.00", "N -2.50 -7.22 0.00"]}}, "orbital_levels_from_the_vacuum_eV": {"about": "A thin slab's edges differ from a thick crystal's, and may be those of either face. An empty level within 1.2 eV of the vacuum is left out.", "r²SCAN+rVV10": {"clean_slab_over_the_whole_zone": {"highest_filled": -6.03}, "free_adsorbate": {"highest_filled": -5.84}, "clean_slab_on_the_mesh": {"highest_filled": -6.44}, "with_the_adsorbate_on_the_mesh": {"highest_filled": -5.81, "shares_of_those_on_the_adsorbate": [0.99]}}, "HSE06": {"clean_slab_over_the_whole_zone": {"highest_filled": -6.57}, "free_adsorbate": {"highest_filled": -6.43}, "clean_slab_on_the_mesh": {"highest_filled": -7.0}, "with_the_adsorbate_on_the_mesh": {"highest_filled": -6.37, "shares_of_those_on_the_adsorbate": [0.99]}}}, "runs_below": "They are those on the slab with its adsorbate, and any that ran out of memory. The references' had like inputs, and are left out with their warnings. The first steps were stopped after six on purpose, which the DFT code can call a failure.", "run_times": ["relaxations with a learned potential, and not DFT (72 atoms): 35 s on one shared H100.", "search for poses with the learned potential PET-MAD-S 1.6.0 and D3 (72 atoms): 1,015 s on 16 vCPUs (AMD EPYC).", "r²SCAN+rVV10 first steps from several poses in the DFT code, 3 runs (72 atoms): 85 to 202 s each on 8 vCPUs (AMD EPYC).", "r²SCAN+rVV10 relaxation, 3 runs (72 atoms): 19 to 40 s each on 8 vCPUs (AMD EPYC, Intel Xeon).", "r²SCAN+rVV10 single point, 2 runs (72 atoms): 50 to 89 s each on 8 vCPUs (AMD EPYC).", "rev-vdW-DF2 and RPBE single points (72 atoms): 27 s on 8 vCPUs (Intel Xeon).", "HSE06 single point (72 atoms): 239 s on 8 vCPUs (Intel Xeon).", "ωB97M-V single point (72 atoms): 280 s on 8 vCPUs (AMD EPYC)."]}